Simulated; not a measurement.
{"formula": "Rb2PuCl5", "space_group": "Pnma", "property": "electric field gradients and quadrupole couplings", "method": {"name": "r²SCAN+U (U = 1 eV on Pu)", "program": "dft", "known_error": "In our tests on 74 crystals, none a known magnet or with a U, 83 quadrupole couplings lay typically 10% from the measured ones, but small ones can be far off, and in four salts with nearly degenerate d orbitals Fe's Mössbauer splittings were mostly 1.6 to 3 times too large."}, "notes": ["The gradients are for atoms at rest. Vzz is the tensor's principal value of largest size. A coupling is the size of eQVzz/h, for the isotope's tabulated quadrupole moment Q (Stone, IAEA, INDC(NDS)-0833, 2021). A site's number counts its element's sites in the structure's order.", "Spin–orbit coupling is left out, which can move the gradients at and beside Pu. In our tests it moved some heavy elements' by next to nothing, and Bi's in Bi₂Se₃ by over half.", "The gradients are those of the magnetic state, whose order, uneven filling of the orbitals or slight distortion can give a site a gradient or an asymmetry that the structure's symmetry forbids. Where it makes a site's atoms differ, the largest is given. An NQR line leaves out the hyperfine field of that order, which would split it.", "The remaining notes are on the crystal's structure and ground state.", "With spin–orbit coupling a gap in r²SCAN+U is usually too narrow, so it needn't be nearer the real one than the gap without.", "r²SCAN+U can choose the wrong magnetic order, or give one to a crystal that really has none."], "caution": "Some of these results are doubtful; see the notes after them.", "values": {"sites": {"Rb": {"Vzz_1e21_V_per_m2": -1.99, "asymmetry": 0.99, "isotope": "87Rb", "quadrupole_coupling_size_MHz": 6.43, "highest_NQR_line_MHz": 3.7}, "Pu": {"Vzz_1e21_V_per_m2": null}, "Cl1": {"Vzz_1e21_V_per_m2": 4.56, "asymmetry": 0.25, "Vzz_axis": "along c (towards a neighbouring Pu)", "isotope": "35Cl", "quadrupole_coupling_size_MHz": 9.02, "highest_NQR_line_MHz": 4.55}, "Cl2": {"Vzz_1e21_V_per_m2": 3.51, "asymmetry": 0.18, "Vzz_axis": "towards a neighbouring Pu", "isotope": "35Cl", "quadrupole_coupling_size_MHz": 6.94, "highest_NQR_line_MHz": 3.49}, "Cl3": {"Vzz_1e21_V_per_m2": 3.82, "asymmetry": 0.7, "Vzz_axis": "towards a neighbouring Pu", "isotope": "35Cl", "quadrupole_coupling_size_MHz": 7.54, "highest_NQR_line_MHz": 4.07}, "Cl4": {"Vzz_1e21_V_per_m2": -3.32, "asymmetry": 0.96, "Vzz_axis": "at 79° to its shortest bond (to Pu)", "isotope": "35Cl", "quadrupole_coupling_size_MHz": 6.55, "highest_NQR_line_MHz": 3.75}}}, "structure": {"cell": {"a": 13.132, "b": 8.994, "c": 8.18}, "sites": [["Rb", "8d", 0.1692, 0.0066, 0.0603], ["Pu", "4c", 0.0028, 0.25, 0.5654], ["Cl", "4c", 0.0102, 0.25, 0.9081], ["Cl", "4c", 0.1794, 0.25, 0.3855], ["Cl", "4c", 0.3009, 0.25, 0.8473], ["Cl", "8d", 0.0714, 0.5403, 0.6651]], "relaxed_in": "r²SCAN+U (U = 1 eV on Pu)", "starting_structure": "a measured one from the Crystallography Open Database"}, "ground_state": {"method": "r²SCAN+U", "program": "dft", "energy_above_hull_meV_per_atom": 0, "magnetic_order": "ferromagnetic", "kind_of_order_is_decided_in_this_method": false}, "notes_on_the_results": {"notes": ["In 10²¹ V/m², Vzz comes out as −18.8 (asymmetry 0.00) at Pu. That isn't given as a value, since the f shell may be partly filled, and this calculation can't be relied on for which of its orbitals are filled.", "By Löwdin's projections, Cl1's p orbital along the axis of Vzz holds 1.82 electrons, and the two across it 1.90 each on average; Cl2's p orbital along the axis of Vzz holds 1.81 electrons, and the two across it 1.89 each on average; Cl3's p orbital along the axis of Vzz holds 1.81 electrons, and the two across it 1.89 each on average. These counts move charge from anions to cations, so they compare only between sites with like neighbours, and to about 0.03 electron. In our tests an imbalance of under 0.2 electron followed the gradient poorly.", "Where the asymmetry is near 1, Vzz's sign and axis say little.", "The remaining notes are on the crystal's structure and ground state.", "The crystal's relaxation moved far from the starting structure.", "The ground state's moments on plutonium are the spins alone, without the orbital moments that spin–orbit coupling brings. The real moments on plutonium, and their order, may be quite different, or they may vanish.", "The magnetic order is undecided, since the lowest states are too close to rank with confidence.", "The electrons with a U may settle in several states, and this is the lowest that a search found in this cell.", "The ground state's band edges weren't searched for again with spin–orbit coupling, so its gap with that may be too wide."]}, "run_times": {"this_property": ["r²SCAN+U single point with electric field gradients (32 atoms, 54 k-points, spin-polarised): 2.1 min on 16 vCPUs (AMD EPYC).", "r²SCAN+U single point (32 atoms, 54 k-points, spin-polarised): 2.6 min on 16 vCPUs (AMD EPYC).", "Together these used 75 vCPU-minutes."]}}